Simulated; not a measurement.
{"series": "Pairs of H in oxygen vacancies in amorphous In–Ga–Zn oxides with Ga:Zn = 1:3", "what_changes": "In's share of the cations, and the rate of cooling where the members' names differ in it", "about": "These values are gathered from the members' own records, and the series may have further members that aren't given here. A pair of members is compared in the methods that have both. The methods disagree on it if two put it in opposite orders, each by more than any stated margin, and it's otherwise too close to tell if one is within that margin. Signs are counted likewise. A percentage is null where the mean size is within the margin. Agreement between methods doesn't show that they're right.", "quantities": [{"quantity": "the share of sites that aren't at charge +2 with the Fermi level at the conduction edge, before any hop, in %", "methods_and_checks": ["Plane-wave PAW DFT, in periodic amorphous cells of about 72 metal atoms that a learned potential quenched and r²SCAN relaxed. r²SCAN found the structures, and the hybrids are single points there. DD-PBE0 has 1/ε∞ of exact exchange, and HISS is a double range-separated hybrid. \"HSE06, relaxed\" is no single point, but has each structure converged again in HSE06. At each charge DFT relaxed starting structures about the site, and for a full shell that stayed there a learned potential proposed more. The lowest form at the site was taken, which needn't be the lowest in the cell. Where hops were searched, it then settled, step by step, into any lower minimum that it reaches with its electrons kept, either over less than 0.2 eV or, if that minimum is no hop away, by a way no higher than its lowest hop. Values are for the settled form unless they say otherwise. At charge 0 only forms with both H on metals were searched, and others may lie lower. At +2, which was searched less widely, the pair is H₂, or one H on metal with a hydroxyl near it. A formation energy has the Fermi level at the conduction edge, counts O from ½O₂ and H from ½H₂ at rest, and has Kumagai and Oba's correction for a charge's images. A level (q/q′) is the Fermi level at which those charges tie. Levels are counted from the same method's conduction edge in the perfect cell, with its atoms at rest, so a negative one is in the gap and a positive one in the band. A site that traps nothing in r²SCAN counts as a donor in the hybrids too, in which no search was made. From each method's conduction edge, 29 levels lay on average 0.57 eV higher in r²SCAN than in the RPA with G₀W₀'s edge, and 0.40 higher in HSE06 (19 and 14% of G₀W₀'s gap). DD-PBE0's and HISS's differed from the RPA's by 2 and 5% of it (root mean squares), though their gaps are 17% wider. In a larger sample r²SCAN's offset from the RPA was about 60% greater in Ga₂O₃ than in In-rich films, and HSE06's 35% (from seven and eight levels), so both probably understate a fall in levels with Ga. Shallow forms may ionise in a larger cell, and are commonest in films with little Ga. We found no measured thermodynamic level or formation energy of this defect in an amorphous film, so those and their trends with composition are unchecked. HSE06's gap of amorphous InGaZnO₄ is 21% under measured ones, and DD-PBE0's and HISS's are 8 to 9% over."], "members": [{"member": "In:Ga:Zn = 2:1:3, cooled at 10 K/ps", "note": "Of 7 sites.", "r²SCAN": 0.0, "HSE06": 0.0, "DD-PBE0": 0.0, "HISS": 0.0}, {"member": "In:Ga:Zn = 5:1:3, cooled at 10 K/ps", "note": "Of 6 sites.", "r²SCAN": 0.0, "HSE06": 0.0, "DD-PBE0": 0.0, "HISS": 0.0}], "agreement": {"margin": 29.0, "all methods": {"on_each_member's_sign": {"agree": 0, "disagree": 0, "too_close_to_tell": 2}, "on_each_pair's_order": {"agree": 0, "disagree": 0, "too_close_to_tell": 1}}, "HSE06 against r²SCAN": {"on_each_member's_sign": {"agree": 0, "disagree": 0, "too_close_to_tell": 2}, "on_each_pair's_order": {"agree": 0, "disagree": 0, "too_close_to_tell": 1}, "mean_difference": 0.0, "mean_absolute_difference_as_percent_of_the_mean_size": null, "mean_absolute_difference_in_changes_between_members_as_percent_of_their_mean_size": null}, "DD-PBE0 against r²SCAN": {"on_each_member's_sign": {"agree": 0, "disagree": 0, "too_close_to_tell": 2}, "on_each_pair's_order": {"agree": 0, "disagree": 0, "too_close_to_tell": 1}, "mean_difference": 0.0, "mean_absolute_difference_as_percent_of_the_mean_size": null, "mean_absolute_difference_in_changes_between_members_as_percent_of_their_mean_size": null}, "HISS against r²SCAN": {"on_each_member's_sign": {"agree": 0, "disagree": 0, "too_close_to_tell": 2}, "on_each_pair's_order": {"agree": 0, "disagree": 0, "too_close_to_tell": 1}, "mean_difference": 0.0, "mean_absolute_difference_as_percent_of_the_mean_size": null, "mean_absolute_difference_in_changes_between_members_as_percent_of_their_mean_size": null}}}, {"quantity": "the mean over sites of the level (+2/0) from the conduction edge, in eV", "methods_and_checks": ["Plane-wave PAW DFT, in periodic amorphous cells of about 72 metal atoms that a learned potential quenched and r²SCAN relaxed. r²SCAN found the structures, and the hybrids are single points there. DD-PBE0 has 1/ε∞ of exact exchange, and HISS is a double range-separated hybrid. \"HSE06, relaxed\" is no single point, but has each structure converged again in HSE06. At each charge DFT relaxed starting structures about the site, and for a full shell that stayed there a learned potential proposed more. The lowest form at the site was taken, which needn't be the lowest in the cell. Where hops were searched, it then settled, step by step, into any lower minimum that it reaches with its electrons kept, either over less than 0.2 eV or, if that minimum is no hop away, by a way no higher than its lowest hop. Values are for the settled form unless they say otherwise. At charge 0 only forms with both H on metals were searched, and others may lie lower. At +2, which was searched less widely, the pair is H₂, or one H on metal with a hydroxyl near it. A formation energy has the Fermi level at the conduction edge, counts O from ½O₂ and H from ½H₂ at rest, and has Kumagai and Oba's correction for a charge's images. A level (q/q′) is the Fermi level at which those charges tie. Levels are counted from the same method's conduction edge in the perfect cell, with its atoms at rest, so a negative one is in the gap and a positive one in the band. A site that has no such form, as one that traps nothing, has no value. Two sites of a cell that give the same values, as where they lead to one form, count once. The methods share their sites, so they can agree on a difference that is only the sites' scatter, and the margin is only about one standard error of a difference. From each method's conduction edge, 29 levels lay on average 0.57 eV higher in r²SCAN than in the RPA with G₀W₀'s edge, and 0.40 higher in HSE06 (19 and 14% of G₀W₀'s gap). DD-PBE0's and HISS's differed from the RPA's by 2 and 5% of it (root mean squares), though their gaps are 17% wider. In a larger sample r²SCAN's offset from the RPA was about 60% greater in Ga₂O₃ than in In-rich films, and HSE06's 35% (from seven and eight levels), so both probably understate a fall in levels with Ga. Shallow forms may ionise in a larger cell, and are commonest in films with little Ga. We found no measured thermodynamic level or formation energy of this defect in an amorphous film, so those and their trends with composition are unchecked. HSE06's gap of amorphous InGaZnO₄ is 21% under measured ones, and DD-PBE0's and HISS's are 8 to 9% over."], "members": [{"member": "In:Ga:Zn = 2:1:3, cooled at 10 K/ps", "note": "Over 7 of 7 sites, with a standard error of about 0.07.", "r²SCAN": 0.87, "HSE06": 0.74, "DD-PBE0": 0.39, "HISS": 0.39, "HSE06, relaxed": 0.7}, {"member": "In:Ga:Zn = 5:1:3, cooled at 10 K/ps", "note": "Over 6 of 6 sites, with a standard error of about 0.11.", "r²SCAN": 1.1, "HSE06": 0.95, "DD-PBE0": 0.63, "HISS": 0.57, "HSE06, relaxed": 0.91}], "agreement": {"margin": 0.15, "all methods": {"on_each_member's_sign": {"agree": 2, "disagree": 0}, "on_each_pair's_order": {"agree": 1, "disagree": 0}}, "HSE06 against r²SCAN": {"on_each_member's_sign": {"agree": 2, "disagree": 0}, "on_each_pair's_order": {"agree": 1, "disagree": 0}, "mean_difference": -0.14, "mean_absolute_difference_as_percent_of_the_mean_size": 14.2, "mean_absolute_difference_in_changes_between_members_as_percent_of_their_mean_size": 8.7}, "DD-PBE0 against r²SCAN": {"on_each_member's_sign": {"agree": 2, "disagree": 0}, "on_each_pair's_order": {"agree": 1, "disagree": 0}, "mean_difference": -0.475, "mean_absolute_difference_as_percent_of_the_mean_size": 48.2, "mean_absolute_difference_in_changes_between_members_as_percent_of_their_mean_size": 4.3}, "HISS against r²SCAN": {"on_each_member's_sign": {"agree": 2, "disagree": 0}, "on_each_pair's_order": {"agree": 1, "disagree": 0}, "mean_difference": -0.505, "mean_absolute_difference_as_percent_of_the_mean_size": 51.3, "mean_absolute_difference_in_changes_between_members_as_percent_of_their_mean_size": 21.7}, "HSE06, relaxed against r²SCAN": {"on_each_member's_sign": {"agree": 2, "disagree": 0}, "on_each_pair's_order": {"agree": 1, "disagree": 0}, "mean_difference": -0.18, "mean_absolute_difference_as_percent_of_the_mean_size": 18.3, "mean_absolute_difference_in_changes_between_members_as_percent_of_their_mean_size": 8.7}}}, {"quantity": "the mean over sites of the level (+2/0) from the conduction edge once each charge has made the most downhill of its lowest few hops, if any, in eV", "methods_and_checks": ["Plane-wave PAW DFT, in periodic amorphous cells of about 72 metal atoms that a learned potential quenched and r²SCAN relaxed. r²SCAN found the structures, and the hybrids are single points there. DD-PBE0 has 1/ε∞ of exact exchange, and HISS is a double range-separated hybrid. \"HSE06, relaxed\" is no single point, but has each structure converged again in HSE06. At each charge DFT relaxed starting structures about the site, and for a full shell that stayed there a learned potential proposed more. The lowest form at the site was taken, which needn't be the lowest in the cell. Where hops were searched, it then settled, step by step, into any lower minimum that it reaches with its electrons kept, either over less than 0.2 eV or, if that minimum is no hop away, by a way no higher than its lowest hop. Values are for the settled form unless they say otherwise. At charge 0 only forms with both H on metals were searched, and others may lie lower. At +2, which was searched less widely, the pair is H₂, or one H on metal with a hydroxyl near it. A formation energy has the Fermi level at the conduction edge, counts O from ½O₂ and H from ½H₂ at rest, and has Kumagai and Oba's correction for a charge's images. A level (q/q′) is the Fermi level at which those charges tie. Levels are counted from the same method's conduction edge in the perfect cell, with its atoms at rest, so a negative one is in the gap and a positive one in the band. A site that has no such form, as one that traps nothing, has no value. Two sites of a cell that give the same values, as where they lead to one form, count once. The methods share their sites, so they can agree on a difference that is only the sites' scatter, and the margin is only about one standard error of a difference. From each method's conduction edge, 29 levels lay on average 0.57 eV higher in r²SCAN than in the RPA with G₀W₀'s edge, and 0.40 higher in HSE06 (19 and 14% of G₀W₀'s gap). DD-PBE0's and HISS's differed from the RPA's by 2 and 5% of it (root mean squares), though their gaps are 17% wider. In a larger sample r²SCAN's offset from the RPA was about 60% greater in Ga₂O₃ than in In-rich films, and HSE06's 35% (from seven and eight levels), so both probably understate a fall in levels with Ga. Shallow forms may ionise in a larger cell, and are commonest in films with little Ga. We found no measured thermodynamic level or formation energy of this defect in an amorphous film, so those and their trends with composition are unchecked. HSE06's gap of amorphous InGaZnO₄ is 21% under measured ones, and DD-PBE0's and HISS's are 8 to 9% over."], "members": [{"member": "In:Ga:Zn = 2:1:3, cooled at 10 K/ps", "note": "Over 7 of 7 sites, with a standard error of about 0.07.", "r²SCAN": 0.85, "HSE06": 0.71, "DD-PBE0": 0.37, "HISS": 0.38, "HSE06, relaxed": 0.68}, {"member": "In:Ga:Zn = 5:1:3, cooled at 10 K/ps", "note": "Over 6 of 6 sites, with a standard error of about 0.07.", "r²SCAN": 0.97, "HSE06": 0.81, "DD-PBE0": 0.49, "HISS": 0.42, "HSE06, relaxed": 0.78}], "agreement": {"margin": 0.1, "all methods": {"on_each_member's_sign": {"agree": 2, "disagree": 0}, "on_each_pair's_order": {"agree": 0, "disagree": 0, "too_close_to_tell": 1}}, "HSE06 against r²SCAN": {"on_each_member's_sign": {"agree": 2, "disagree": 0}, "on_each_pair's_order": {"agree": 0, "disagree": 0, "too_close_to_tell": 1}, "mean_difference": -0.15, "mean_absolute_difference_as_percent_of_the_mean_size": 16.5, "mean_absolute_difference_in_changes_between_members_as_percent_of_their_mean_size": 16.7}, "DD-PBE0 against r²SCAN": {"on_each_member's_sign": {"agree": 2, "disagree": 0}, "on_each_pair's_order": {"agree": 1, "disagree": 0}, "mean_difference": -0.48, "mean_absolute_difference_as_percent_of_the_mean_size": 52.7, "mean_absolute_difference_in_changes_between_members_as_percent_of_their_mean_size": 0.0}, "HISS against r²SCAN": {"on_each_member's_sign": {"agree": 2, "disagree": 0}, "on_each_pair's_order": {"agree": 0, "disagree": 0, "too_close_to_tell": 1}, "mean_difference": -0.51, "mean_absolute_difference_as_percent_of_the_mean_size": 56.0, "mean_absolute_difference_in_changes_between_members_as_percent_of_their_mean_size": 66.7}, "HSE06, relaxed against r²SCAN": {"on_each_member's_sign": {"agree": 2, "disagree": 0}, "on_each_pair's_order": {"agree": 0, "disagree": 0, "too_close_to_tell": 1}, "mean_difference": -0.18, "mean_absolute_difference_as_percent_of_the_mean_size": 19.8, "mean_absolute_difference_in_changes_between_members_as_percent_of_their_mean_size": 16.7}}}, {"quantity": "the mean over sites of the formation energy at charge +2, in eV", "methods_and_checks": ["Plane-wave PAW DFT, in periodic amorphous cells of about 72 metal atoms that a learned potential quenched and r²SCAN relaxed. r²SCAN found the structures, and the hybrids are single points there. DD-PBE0 has 1/ε∞ of exact exchange, and HISS is a double range-separated hybrid. \"HSE06, relaxed\" is no single point, but has each structure converged again in HSE06. At each charge DFT relaxed starting structures about the site, and for a full shell that stayed there a learned potential proposed more. The lowest form at the site was taken, which needn't be the lowest in the cell. Where hops were searched, it then settled, step by step, into any lower minimum that it reaches with its electrons kept, either over less than 0.2 eV or, if that minimum is no hop away, by a way no higher than its lowest hop. Values are for the settled form unless they say otherwise. At charge 0 only forms with both H on metals were searched, and others may lie lower. At +2, which was searched less widely, the pair is H₂, or one H on metal with a hydroxyl near it. A formation energy has the Fermi level at the conduction edge, counts O from ½O₂ and H from ½H₂ at rest, and has Kumagai and Oba's correction for a charge's images. A level (q/q′) is the Fermi level at which those charges tie. Levels are counted from the same method's conduction edge in the perfect cell, with its atoms at rest, so a negative one is in the gap and a positive one in the band. A site that has no such form, as one that traps nothing, has no value. Two sites of a cell that give the same values, as where they lead to one form, count once. The methods share their sites, so they can agree on a difference that is only the sites' scatter, and the margin is only about one standard error of a difference. From each method's conduction edge, 29 levels lay on average 0.57 eV higher in r²SCAN than in the RPA with G₀W₀'s edge, and 0.40 higher in HSE06 (19 and 14% of G₀W₀'s gap). DD-PBE0's and HISS's differed from the RPA's by 2 and 5% of it (root mean squares), though their gaps are 17% wider. In a larger sample r²SCAN's offset from the RPA was about 60% greater in Ga₂O₃ than in In-rich films, and HSE06's 35% (from seven and eight levels), so both probably understate a fall in levels with Ga. Shallow forms may ionise in a larger cell, and are commonest in films with little Ga. We found no measured thermodynamic level or formation energy of this defect in an amorphous film, so those and their trends with composition are unchecked. HSE06's gap of amorphous InGaZnO₄ is 21% under measured ones, and DD-PBE0's and HISS's are 8 to 9% over."], "members": [{"member": "In:Ga:Zn = 2:1:3, cooled at 10 K/ps", "note": "Over 7 of 7 sites, with a standard error of about 0.21.", "r²SCAN": 2.15, "HSE06": 2.27, "DD-PBE0": 2.96, "HISS": 3.13, "HSE06, relaxed": 2.33}, {"member": "In:Ga:Zn = 5:1:3, cooled at 10 K/ps", "note": "Over 6 of 6 sites, with a standard error of about 0.14.", "r²SCAN": 1.56, "HSE06": 1.7, "DD-PBE0": 2.35, "HISS": 2.66, "HSE06, relaxed": 1.78}], "agreement": {"margin": 0.3, "all methods": {"on_each_member's_sign": {"agree": 2, "disagree": 0}, "on_each_pair's_order": {"agree": 1, "disagree": 0}}, "HSE06 against r²SCAN": {"on_each_member's_sign": {"agree": 2, "disagree": 0}, "on_each_pair's_order": {"agree": 1, "disagree": 0}, "mean_difference": 0.13, "mean_absolute_difference_as_percent_of_the_mean_size": 7.0, "mean_absolute_difference_in_changes_between_members_as_percent_of_their_mean_size": 3.4}, "DD-PBE0 against r²SCAN": {"on_each_member's_sign": {"agree": 2, "disagree": 0}, "on_each_pair's_order": {"agree": 1, "disagree": 0}, "mean_difference": 0.8, "mean_absolute_difference_as_percent_of_the_mean_size": 43.1, "mean_absolute_difference_in_changes_between_members_as_percent_of_their_mean_size": 3.4}, "HISS against r²SCAN": {"on_each_member's_sign": {"agree": 2, "disagree": 0}, "on_each_pair's_order": {"agree": 1, "disagree": 0}, "mean_difference": 1.04, "mean_absolute_difference_as_percent_of_the_mean_size": 56.1, "mean_absolute_difference_in_changes_between_members_as_percent_of_their_mean_size": 20.3}, "HSE06, relaxed against r²SCAN": {"on_each_member's_sign": {"agree": 2, "disagree": 0}, "on_each_pair's_order": {"agree": 1, "disagree": 0}, "mean_difference": 0.2, "mean_absolute_difference_as_percent_of_the_mean_size": 10.8, "mean_absolute_difference_in_changes_between_members_as_percent_of_their_mean_size": 6.8}}}, {"quantity": "the mean over sites of the formation energy at charge 0, in eV", "methods_and_checks": ["Plane-wave PAW DFT, in periodic amorphous cells of about 72 metal atoms that a learned potential quenched and r²SCAN relaxed. r²SCAN found the structures, and the hybrids are single points there. DD-PBE0 has 1/ε∞ of exact exchange, and HISS is a double range-separated hybrid. \"HSE06, relaxed\" is no single point, but has each structure converged again in HSE06. At each charge DFT relaxed starting structures about the site, and for a full shell that stayed there a learned potential proposed more. The lowest form at the site was taken, which needn't be the lowest in the cell. Where hops were searched, it then settled, step by step, into any lower minimum that it reaches with its electrons kept, either over less than 0.2 eV or, if that minimum is no hop away, by a way no higher than its lowest hop. Values are for the settled form unless they say otherwise. At charge 0 only forms with both H on metals were searched, and others may lie lower. At +2, which was searched less widely, the pair is H₂, or one H on metal with a hydroxyl near it. A formation energy has the Fermi level at the conduction edge, counts O from ½O₂ and H from ½H₂ at rest, and has Kumagai and Oba's correction for a charge's images. A level (q/q′) is the Fermi level at which those charges tie. Levels are counted from the same method's conduction edge in the perfect cell, with its atoms at rest, so a negative one is in the gap and a positive one in the band. A site that has no such form, as one that traps nothing, has no value. Two sites of a cell that give the same values, as where they lead to one form, count once. The methods share their sites, so they can agree on a difference that is only the sites' scatter, and the margin is only about one standard error of a difference. From each method's conduction edge, 29 levels lay on average 0.57 eV higher in r²SCAN than in the RPA with G₀W₀'s edge, and 0.40 higher in HSE06 (19 and 14% of G₀W₀'s gap). DD-PBE0's and HISS's differed from the RPA's by 2 and 5% of it (root mean squares), though their gaps are 17% wider. In a larger sample r²SCAN's offset from the RPA was about 60% greater in Ga₂O₃ than in In-rich films, and HSE06's 35% (from seven and eight levels), so both probably understate a fall in levels with Ga. Shallow forms may ionise in a larger cell, and are commonest in films with little Ga. We found no measured thermodynamic level or formation energy of this defect in an amorphous film, so those and their trends with composition are unchecked. HSE06's gap of amorphous InGaZnO₄ is 21% under measured ones, and DD-PBE0's and HISS's are 8 to 9% over."], "members": [{"member": "In:Ga:Zn = 2:1:3, cooled at 10 K/ps", "note": "Over 7 of 7 sites, with a standard error of about 0.19.", "r²SCAN": 3.89, "HSE06": 3.74, "DD-PBE0": 3.74, "HISS": 3.91, "HSE06, relaxed": 3.73}, {"member": "In:Ga:Zn = 5:1:3, cooled at 10 K/ps", "note": "Over 6 of 6 sites, with a standard error of about 0.24.", "r²SCAN": 3.77, "HSE06": 3.6, "DD-PBE0": 3.6, "HISS": 3.79, "HSE06, relaxed": 3.6}], "agreement": {"margin": 0.34, "all methods": {"on_each_member's_sign": {"agree": 2, "disagree": 0}, "on_each_pair's_order": {"agree": 0, "disagree": 0, "too_close_to_tell": 1}}, "HSE06 against r²SCAN": {"on_each_member's_sign": {"agree": 2, "disagree": 0}, "on_each_pair's_order": {"agree": 0, "disagree": 0, "too_close_to_tell": 1}, "mean_difference": -0.16, "mean_absolute_difference_as_percent_of_the_mean_size": 4.2, "mean_absolute_difference_in_changes_between_members_as_percent_of_their_mean_size": null}, "DD-PBE0 against r²SCAN": {"on_each_member's_sign": {"agree": 2, "disagree": 0}, "on_each_pair's_order": {"agree": 0, "disagree": 0, "too_close_to_tell": 1}, "mean_difference": -0.16, "mean_absolute_difference_as_percent_of_the_mean_size": 4.2, "mean_absolute_difference_in_changes_between_members_as_percent_of_their_mean_size": null}, "HISS against r²SCAN": {"on_each_member's_sign": {"agree": 2, "disagree": 0}, "on_each_pair's_order": {"agree": 0, "disagree": 0, "too_close_to_tell": 1}, "mean_difference": 0.02, "mean_absolute_difference_as_percent_of_the_mean_size": 0.5, "mean_absolute_difference_in_changes_between_members_as_percent_of_their_mean_size": null}, "HSE06, relaxed against r²SCAN": {"on_each_member's_sign": {"agree": 2, "disagree": 0}, "on_each_pair's_order": {"agree": 0, "disagree": 0, "too_close_to_tell": 1}, "mean_difference": -0.165, "mean_absolute_difference_as_percent_of_the_mean_size": 4.3, "mean_absolute_difference_in_changes_between_members_as_percent_of_their_mean_size": null}}}, {"quantity": "the mean over sites of the barrier of the lowest hop found at charge 0 (from two H on metals to one H on metal and a hydroxyl), in eV", "methods_and_checks": ["Plane-wave PAW DFT, in periodic amorphous cells of about 72 metal atoms that a learned potential quenched and r²SCAN relaxed. r²SCAN found the structures, and the hybrids are single points there. DD-PBE0 has 1/ε∞ of exact exchange, and HISS is a double range-separated hybrid. \"HSE06, relaxed\" is no single point, but has each structure converged again in HSE06. At each charge DFT relaxed starting structures about the site, and for a full shell that stayed there a learned potential proposed more. The lowest form at the site was taken, which needn't be the lowest in the cell. Where hops were searched, it then settled, step by step, into any lower minimum that it reaches with its electrons kept, either over less than 0.2 eV or, if that minimum is no hop away, by a way no higher than its lowest hop. Values are for the settled form unless they say otherwise. At charge 0 only forms with both H on metals were searched, and others may lie lower. At +2, which was searched less widely, the pair is H₂, or one H on metal with a hydroxyl near it. A hop moves an O or H by over 1.5 Å to another site, or changes what an H is bonded to. It keeps any trapped electrons at every minimum and saddle on its way, and in r²SCAN has a barrier back of at least 0.15 eV. Its barrier is r²SCAN's highest saddle over the start, with no zero-point energy or correction for images. Where it has several, those within 0.1 eV of that one were tested too, and some lower ones, as where its prefactor is large. Its rate adds the waiting time over any of them that lengthens the wait by a quarter or more in some method. An untested one may still be the slowest. A rate is along that one way, and counts no time in any minimum but the start. A hop's end may fall further. A single hop may be undone, so these aren't the activation energies of diffusion. A hop is a site's lowest of its sort in r²SCAN, even where the defect would sooner ionise. A site has no value where none of that sort was converged, and may have none where its search suggests a lower one, so those that have one needn't be typical. Nor has it one in a method in which the hop is shallow, with a filled level at its start or a counted saddle over the conduction edge or within 0.3 eV of it. Two sites of a cell that give the same values, as where they lead to one form, count once. The methods share their sites, so they can agree on a difference that is only the sites' scatter, and the margin is only about one standard error of a difference. Against the RPA at the same structures, 36 barriers of defects with H were on average 12% lower in r²SCAN, and 7 to 8% in HSE06 and DD-PBE0, while HISS's scattered by 12%. For 24 of bare vacancies, the root mean square difference was 5% in HSE06 and DD-PBE0, 10% in r²SCAN and 14% in HISS. Converged again in cells eight times as large, in r²SCAN at the lower cutoff, 61 barriers moved by 0.10 eV (root mean square; 12% of their mean), and most where the defect rearranges the film widely. Nine more had saddles whose filled level lay over r²SCAN's conduction edge or within 0.3 eV of it, and at least four of those ionised. Even with their electrons kept at the defect, the nine fell by 25% on average (17% in HSE06 at those structures), and two by over 75%. We found no measured barrier or rate that is known to be this defect's, so these values are unchecked. Models of films' anneals and transistors' drift that were built on like calculations have missed their tests against measurements."], "members": [{"member": "In:Ga:Zn = 2:1:3, cooled at 10 K/ps", "note": "Over 6 of 7 sites, with a standard error of about 0.15. In r²SCAN the hop is shallow at 2 of them, where a larger cell would probably lower its barrier.", "HSE06": 1.11, "DD-PBE0": 1.13, "HISS": 1.31, "HSE06, relaxed": 1.11}, {"member": "In:Ga:Zn = 5:1:3, cooled at 10 K/ps", "note": "Over 4 of 6 sites, with a standard error of about 0.19. In r²SCAN the hop is shallow at 3 of them, where a larger cell would probably lower its barrier.", "HSE06": 1.37, "DD-PBE0": 1.38, "HISS": 1.5, "HSE06, relaxed": 1.37}], "agreement": {"margin": 0.26, "all methods": {"on_each_member's_sign": {"agree": 2, "disagree": 0}, "on_each_pair's_order": {"agree": 0, "disagree": 0, "too_close_to_tell": 1}}, "DD-PBE0 against HSE06": {"on_each_member's_sign": {"agree": 2, "disagree": 0}, "on_each_pair's_order": {"agree": 0, "disagree": 0, "too_close_to_tell": 1}, "mean_difference": 0.015, "mean_absolute_difference_as_percent_of_the_mean_size": 1.2, "mean_absolute_difference_in_changes_between_members_as_percent_of_their_mean_size": null}, "HISS against HSE06": {"on_each_member's_sign": {"agree": 2, "disagree": 0}, "on_each_pair's_order": {"agree": 0, "disagree": 0, "too_close_to_tell": 1}, "mean_difference": 0.165, "mean_absolute_difference_as_percent_of_the_mean_size": 13.3, "mean_absolute_difference_in_changes_between_members_as_percent_of_their_mean_size": null}, "HSE06, relaxed against HSE06": {"on_each_member's_sign": {"agree": 2, "disagree": 0}, "on_each_pair's_order": {"agree": 0, "disagree": 0, "too_close_to_tell": 1}, "mean_difference": 0.0, "mean_absolute_difference_as_percent_of_the_mean_size": 0.0, "mean_absolute_difference_in_changes_between_members_as_percent_of_their_mean_size": null}}}, {"quantity": "the mean over sites of log10 of the rate per second of the lowest hop found at charge 0 (from two H on metals to one H on metal and a hydroxyl), at 400 °C", "methods_and_checks": ["Plane-wave PAW DFT, in periodic amorphous cells of about 72 metal atoms that a learned potential quenched and r²SCAN relaxed. r²SCAN found the structures, and the hybrids are single points there. DD-PBE0 has 1/ε∞ of exact exchange, and HISS is a double range-separated hybrid. \"HSE06, relaxed\" is no single point, but has each structure converged again in HSE06. At each charge DFT relaxed starting structures about the site, and for a full shell that stayed there a learned potential proposed more. The lowest form at the site was taken, which needn't be the lowest in the cell. Where hops were searched, it then settled, step by step, into any lower minimum that it reaches with its electrons kept, either over less than 0.2 eV or, if that minimum is no hop away, by a way no higher than its lowest hop. Values are for the settled form unless they say otherwise. At charge 0 only forms with both H on metals were searched, and others may lie lower. At +2, which was searched less widely, the pair is H₂, or one H on metal with a hydroxyl near it. A hop moves an O or H by over 1.5 Å to another site, or changes what an H is bonded to. It keeps any trapped electrons at every minimum and saddle on its way, and in r²SCAN has a barrier back of at least 0.15 eV. Its barrier is r²SCAN's highest saddle over the start, with no zero-point energy or correction for images. Where it has several, those within 0.1 eV of that one were tested too, and some lower ones, as where its prefactor is large. Its rate adds the waiting time over any of them that lengthens the wait by a quarter or more in some method. An untested one may still be the slowest. A rate is along that one way, and counts no time in any minimum but the start. A hop's end may fall further. A single hop may be undone, so these aren't the activation energies of diffusion. A hop is a site's lowest of its sort in r²SCAN, even where the defect would sooner ionise. A site has no value where none of that sort was converged, and may have none where its search suggests a lower one, so those that have one needn't be typical. Nor has it one in a method in which the hop is shallow, with a filled level at its start or a counted saddle over the conduction edge or within 0.3 eV of it. Rates are from harmonic transition-state theory with quantum modes and no thermal expansion, times Skodje and Truhlar's tunnelling factor for a parabolic barrier. A prefactor is one saddle's rate divided by exp(−barrier/kT), so it includes the zero-point energy, which the barrier leaves out. Every method's rate has r²SCAN's prefactor, in which any other mode within 15 cm⁻¹ of zero counts as 15. Two sites of a cell that give the same values, as where they lead to one form, count once. The methods share their sites, so they can agree on a difference that is only the sites' scatter, and the margin is only about one standard error of a difference. Against the RPA at the same structures, 36 barriers of defects with H were on average 12% lower in r²SCAN, and 7 to 8% in HSE06 and DD-PBE0, while HISS's scattered by 12%. For 24 of bare vacancies, the root mean square difference was 5% in HSE06 and DD-PBE0, 10% in r²SCAN and 14% in HISS. Converged again in cells eight times as large, in r²SCAN at the lower cutoff, 61 barriers moved by 0.10 eV (root mean square; 12% of their mean), and most where the defect rearranges the film widely. Nine more had saddles whose filled level lay over r²SCAN's conduction edge or within 0.3 eV of it, and at least four of those ionised. Even with their electrons kept at the defect, the nine fell by 25% on average (17% in HSE06 at those structures), and two by over 75%. We found no measured barrier or rate that is known to be this defect's, so these values are unchecked. Models of films' anneals and transistors' drift that were built on like calculations have missed their tests against measurements."], "members": [{"member": "In:Ga:Zn = 2:1:3, cooled at 10 K/ps", "note": "Over 6 of 7 sites, with a standard error of about 1.04. In r²SCAN the hop is shallow at 2 of them, where a larger cell would probably lower its barrier.", "HSE06": 5.4, "DD-PBE0": 5.3, "HISS": 3.9, "HSE06, relaxed": 5.4}, {"member": "In:Ga:Zn = 5:1:3, cooled at 10 K/ps", "note": "Over 4 of 6 sites, with a standard error of about 1.60. In r²SCAN the hop is shallow at 3 of them, where a larger cell would probably lower its barrier.", "HSE06": 3.4, "DD-PBE0": 3.3, "HISS": 2.4, "HSE06, relaxed": 3.4}], "agreement": {"margin": 2.26, "all methods": {"on_each_member's_sign": {"agree": 2, "disagree": 0}, "on_each_pair's_order": {"agree": 0, "disagree": 0, "too_close_to_tell": 1}}, "DD-PBE0 against HSE06": {"on_each_member's_sign": {"agree": 2, "disagree": 0}, "on_each_pair's_order": {"agree": 0, "disagree": 0, "too_close_to_tell": 1}, "mean_difference": -0.1, "mean_absolute_difference_as_percent_of_the_mean_size": 2.3, "mean_absolute_difference_in_changes_between_members_as_percent_of_their_mean_size": null}, "HISS against HSE06": {"on_each_member's_sign": {"agree": 2, "disagree": 0}, "on_each_pair's_order": {"agree": 0, "disagree": 0, "too_close_to_tell": 1}, "mean_difference": -1.25, "mean_absolute_difference_as_percent_of_the_mean_size": 28.4, "mean_absolute_difference_in_changes_between_members_as_percent_of_their_mean_size": null}, "HSE06, relaxed against HSE06": {"on_each_member's_sign": {"agree": 2, "disagree": 0}, "on_each_pair's_order": {"agree": 0, "disagree": 0, "too_close_to_tell": 1}, "mean_difference": 0.0, "mean_absolute_difference_as_percent_of_the_mean_size": 0.0, "mean_absolute_difference_in_changes_between_members_as_percent_of_their_mean_size": null}}}, {"quantity": "the mean over sites of the barrier of the lowest hop found at charge 0 (H moves among the metals), in eV", "methods_and_checks": ["Plane-wave PAW DFT, in periodic amorphous cells of about 72 metal atoms that a learned potential quenched and r²SCAN relaxed. r²SCAN found the structures, and the hybrids are single points there. DD-PBE0 has 1/ε∞ of exact exchange, and HISS is a double range-separated hybrid. \"HSE06, relaxed\" is no single point, but has each structure converged again in HSE06. At each charge DFT relaxed starting structures about the site, and for a full shell that stayed there a learned potential proposed more. The lowest form at the site was taken, which needn't be the lowest in the cell. Where hops were searched, it then settled, step by step, into any lower minimum that it reaches with its electrons kept, either over less than 0.2 eV or, if that minimum is no hop away, by a way no higher than its lowest hop. Values are for the settled form unless they say otherwise. At charge 0 only forms with both H on metals were searched, and others may lie lower. At +2, which was searched less widely, the pair is H₂, or one H on metal with a hydroxyl near it. A hop moves an O or H by over 1.5 Å to another site, or changes what an H is bonded to. It keeps any trapped electrons at every minimum and saddle on its way, and in r²SCAN has a barrier back of at least 0.15 eV. Its barrier is r²SCAN's highest saddle over the start, with no zero-point energy or correction for images. Where it has several, those within 0.1 eV of that one were tested too, and some lower ones, as where its prefactor is large. Its rate adds the waiting time over any of them that lengthens the wait by a quarter or more in some method. An untested one may still be the slowest. A rate is along that one way, and counts no time in any minimum but the start. A hop's end may fall further. A single hop may be undone, so these aren't the activation energies of diffusion. A hop is a site's lowest of its sort in r²SCAN, even where the defect would sooner ionise. A site has no value where none of that sort was converged, and may have none where its search suggests a lower one, so those that have one needn't be typical. Nor has it one in a method in which the hop is shallow, with a filled level at its start or a counted saddle over the conduction edge or within 0.3 eV of it. Two sites of a cell that give the same values, as where they lead to one form, count once. The methods share their sites, so they can agree on a difference that is only the sites' scatter, and the margin is only about one standard error of a difference. Against the RPA at the same structures, 36 barriers of defects with H were on average 12% lower in r²SCAN, and 7 to 8% in HSE06 and DD-PBE0, while HISS's scattered by 12%. For 24 of bare vacancies, the root mean square difference was 5% in HSE06 and DD-PBE0, 10% in r²SCAN and 14% in HISS. Converged again in cells eight times as large, in r²SCAN at the lower cutoff, 61 barriers moved by 0.10 eV (root mean square; 12% of their mean), and most where the defect rearranges the film widely. Nine more had saddles whose filled level lay over r²SCAN's conduction edge or within 0.3 eV of it, and at least four of those ionised. Even with their electrons kept at the defect, the nine fell by 25% on average (17% in HSE06 at those structures), and two by over 75%. We found no measured barrier or rate that is known to be this defect's, so these values are unchecked. Models of films' anneals and transistors' drift that were built on like calculations have missed their tests against measurements."], "members": [{"member": "In:Ga:Zn = 2:1:3, cooled at 10 K/ps", "note": "Over 7 of 7 sites, with a standard error of about 0.23.", "r²SCAN": 0.65, "HSE06": 0.65, "DD-PBE0": 0.65, "HISS": 0.65, "HSE06, relaxed": 0.65}, {"member": "In:Ga:Zn = 5:1:3, cooled at 10 K/ps", "note": "Over 6 of 6 sites, with a standard error of about 0.25."}]}, {"quantity": "the mean over sites of log10 of the rate per second of the lowest hop found at charge 0 (H moves among the metals), at 400 °C", "methods_and_checks": ["Plane-wave PAW DFT, in periodic amorphous cells of about 72 metal atoms that a learned potential quenched and r²SCAN relaxed. r²SCAN found the structures, and the hybrids are single points there. DD-PBE0 has 1/ε∞ of exact exchange, and HISS is a double range-separated hybrid. \"HSE06, relaxed\" is no single point, but has each structure converged again in HSE06. At each charge DFT relaxed starting structures about the site, and for a full shell that stayed there a learned potential proposed more. The lowest form at the site was taken, which needn't be the lowest in the cell. Where hops were searched, it then settled, step by step, into any lower minimum that it reaches with its electrons kept, either over less than 0.2 eV or, if that minimum is no hop away, by a way no higher than its lowest hop. Values are for the settled form unless they say otherwise. At charge 0 only forms with both H on metals were searched, and others may lie lower. At +2, which was searched less widely, the pair is H₂, or one H on metal with a hydroxyl near it. A hop moves an O or H by over 1.5 Å to another site, or changes what an H is bonded to. It keeps any trapped electrons at every minimum and saddle on its way, and in r²SCAN has a barrier back of at least 0.15 eV. Its barrier is r²SCAN's highest saddle over the start, with no zero-point energy or correction for images. Where it has several, those within 0.1 eV of that one were tested too, and some lower ones, as where its prefactor is large. Its rate adds the waiting time over any of them that lengthens the wait by a quarter or more in some method. An untested one may still be the slowest. A rate is along that one way, and counts no time in any minimum but the start. A hop's end may fall further. A single hop may be undone, so these aren't the activation energies of diffusion. A hop is a site's lowest of its sort in r²SCAN, even where the defect would sooner ionise. A site has no value where none of that sort was converged, and may have none where its search suggests a lower one, so those that have one needn't be typical. Nor has it one in a method in which the hop is shallow, with a filled level at its start or a counted saddle over the conduction edge or within 0.3 eV of it. Rates are from harmonic transition-state theory with quantum modes and no thermal expansion, times Skodje and Truhlar's tunnelling factor for a parabolic barrier. A prefactor is one saddle's rate divided by exp(−barrier/kT), so it includes the zero-point energy, which the barrier leaves out. Every method's rate has r²SCAN's prefactor, in which any other mode within 15 cm⁻¹ of zero counts as 15. Two sites of a cell that give the same values, as where they lead to one form, count once. The methods share their sites, so they can agree on a difference that is only the sites' scatter, and the margin is only about one standard error of a difference. Against the RPA at the same structures, 36 barriers of defects with H were on average 12% lower in r²SCAN, and 7 to 8% in HSE06 and DD-PBE0, while HISS's scattered by 12%. For 24 of bare vacancies, the root mean square difference was 5% in HSE06 and DD-PBE0, 10% in r²SCAN and 14% in HISS. Converged again in cells eight times as large, in r²SCAN at the lower cutoff, 61 barriers moved by 0.10 eV (root mean square; 12% of their mean), and most where the defect rearranges the film widely. Nine more had saddles whose filled level lay over r²SCAN's conduction edge or within 0.3 eV of it, and at least four of those ionised. Even with their electrons kept at the defect, the nine fell by 25% on average (17% in HSE06 at those structures), and two by over 75%. We found no measured barrier or rate that is known to be this defect's, so these values are unchecked. Models of films' anneals and transistors' drift that were built on like calculations have missed their tests against measurements."], "members": [{"member": "In:Ga:Zn = 2:1:3, cooled at 10 K/ps", "note": "Over 6 of 7 sites, with a standard error of about 1.87. At 1 of the 7 sites the hop is too fast for the theory in some method, and the mean takes its formula's rate all the same, up to kT/h.", "r²SCAN": 7.5, "HSE06": 7.5, "DD-PBE0": 7.5, "HISS": 7.5, "HSE06, relaxed": 7.4}, {"member": "In:Ga:Zn = 5:1:3, cooled at 10 K/ps", "note": "Over 6 of 6 sites, with a standard error of about 1.72.", "r²SCAN": 7.9, "HSE06": 7.3, "DD-PBE0": 7.3, "HISS": 6.5, "HSE06, relaxed": 7.3}], "agreement": {"margin": 2.64, "all methods": {"on_each_member's_sign": {"agree": 2, "disagree": 0}, "on_each_pair's_order": {"agree": 0, "disagree": 0, "too_close_to_tell": 1}}, "HSE06 against r²SCAN": {"on_each_member's_sign": {"agree": 2, "disagree": 0}, "on_each_pair's_order": {"agree": 0, "disagree": 0, "too_close_to_tell": 1}, "mean_difference": -0.3, "mean_absolute_difference_as_percent_of_the_mean_size": 3.9, "mean_absolute_difference_in_changes_between_members_as_percent_of_their_mean_size": null}, "DD-PBE0 against r²SCAN": {"on_each_member's_sign": {"agree": 2, "disagree": 0}, "on_each_pair's_order": {"agree": 0, "disagree": 0, "too_close_to_tell": 1}, "mean_difference": -0.3, "mean_absolute_difference_as_percent_of_the_mean_size": 3.9, "mean_absolute_difference_in_changes_between_members_as_percent_of_their_mean_size": null}, "HISS against r²SCAN": {"on_each_member's_sign": {"agree": 2, "disagree": 0}, "on_each_pair's_order": {"agree": 0, "disagree": 0, "too_close_to_tell": 1}, "mean_difference": -0.7, "mean_absolute_difference_as_percent_of_the_mean_size": 9.1, "mean_absolute_difference_in_changes_between_members_as_percent_of_their_mean_size": null}, "HSE06, relaxed against r²SCAN": {"on_each_member's_sign": {"agree": 2, "disagree": 0}, "on_each_pair's_order": {"agree": 0, "disagree": 0, "too_close_to_tell": 1}, "mean_difference": -0.35, "mean_absolute_difference_as_percent_of_the_mean_size": 4.5, "mean_absolute_difference_in_changes_between_members_as_percent_of_their_mean_size": null}}}]}